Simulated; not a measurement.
{"formula": "Ca3Cu3Ga8", "space_group": "C2/m", "property": "orbital make-up of the electronic states", "method": {"name": "r²SCAN, with Löwdin's projections of the states", "program": "our DFT code", "known_error": "In our tests on 61 crystals, our DFT code and VASP agreed within 0.05 eV on a centre and 1 point on a share nine times in ten, but another choice of orbitals often changes a share by 10 to 60% of itself, and typically moves a centre by 0.1 eV, or by 0.3 for an early metal's d and 0.7 for a metal's p."}, "notes": ["Our DFT code projects the states on free atoms' orbitals, made orthogonal by Löwdin's method, and our own script averages over energy, so counts and shares are approximate.", "A shell's centre is the mean energy of the middle 80% of its filled states, over all its element's atoms, and its marks are the means around their 10% and 90% points. Its count includes its share of the bonds, so a formally empty shell has one too.", "Energies are from the Fermi level, and states are counted down to −12 eV, or −17 for Ga 4s and Ga 4p. A shell may have gaps between its marks, so its centre is a mean and needn't be a level. Weight in a distant band can pull a mark far out, and the centre too.", "Densities of states are of both spins, and are converged to about 5%, except beside narrow peaks and in dips. Those at the Fermi level are averaged over about 0.1 eV, so beside a steep edge they take in its tail.", "The rest of the states lies in shells that aren't named, such as most elements' outer s, or in no orbital, as between the atoms. Most metals' empty p shells aren't projected on, so their neighbours' counts and shares take in part of that weight.", "The empty d shell of Ca is projected on for the shares, and not for the counts.", "The d shell of Ca is wide enough to take in part of the neighbours' states, so its weight at the Fermi level can be too high."], "values": {"filled_shells": {"Cu 3d": {"electrons_per_atom": 9.7, "centre_eV": -3.34, "lower_mark_eV": -4.0, "upper_mark_eV": -2.6}, "Ga 4s": {"electrons_per_atom": 1.2, "centre_eV": -6.34, "lower_mark_eV": -9.6, "upper_mark_eV": -1.9}, "Ga 4p": {"electrons_per_atom": 2.4, "centre_eV": -3.13, "lower_mark_eV": -7.7, "upper_mark_eV": -0.6}}, "states_at_the_fermi_level_per_eV_per_atom": 0.28, "mean_states_per_eV_per_atom_in_ranges_from_the_fermi_level": {"−1.5 to 0 eV": 0.39, "−0.3 to 0 eV": 0.33, "0 to 0.3 eV": 0.27, "0 to 1.5 eV": 0.32}, "shares_at_the_fermi_level_percent": {"Ga 4p": 54, "Ca 3d": 21, "Ga 4s": 10, "Cu 3d": 7, "the rest": 7}, "states_at_the_fermi_level_per_eV_per_atom_of_its_element": {"Ca 3d": 0.28, "Cu 3d": 0.097, "Ga 4s": 0.05, "Ga 4p": 0.27}}, "structure": {"cell": {"a": 15.639, "b": 4.244, "c": 9.378, "beta": 126.39}, "sites": [["Ca", "2a", 0, 0, 0], ["Ca", "4i", 0.295, 0, 0.2926], ["Cu", "2c", 0, 0, 0.5], ["Cu", "4i", 0.3465, 0, 0.9891], ["Ga", "4i", 0.1406, 0, 0.4268], ["Ga", "4i", 0.1482, 0, 0.8728], ["Ga", "4i", 0.344, 0, 0.7206], ["Ga", "4i", 0.4962, 0, 0.3128]], "relaxed_in": "r²SCAN", "starting_structure": "a calculated one from the Alexandria database"}, "ground_state": {"method": "r²SCAN", "program": "our DFT code", "energy_above_hull_meV_per_atom": 61, "magnetic_order": "none"}, "notes_on_the_results": {"notes": ["Within 1.5 eV of the Fermi level the density of states, per eV and atom and averaged over about 0.1 eV, is highest (0.45) at −0.75 eV. Within 1.5 eV of the Fermi level it is lowest (0.27) at +0.15 eV.", "The remaining notes are on the crystal's structure and ground state.", "Another structure of this formula, one from Alexandria in space group Immm, lies 39 meV per atom below the crystal."]}, "run_times": {"this_property": ["Our DFT code, r²SCAN single point with density of states, 2 runs (14 atoms, 9×9×9 k-mesh, 17×17×17 k-mesh for the density of states): 8.8 to 19 min each on 16 vCPUs (Intel Xeon).", "Of these, the runs added for the analysis of the shells (methods run: r²SCAN) used 2.3 vCPU-hours.", "Of these, the runs added for the analysis of the Fermi level (methods run: r²SCAN) used 5.2 vCPU-hours.", "A calculation may also rest on runs that weren't added for it."]}}